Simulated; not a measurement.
{"material": "amorphous Ge₄₀Si₁₂Te₂₈Se₂₀", "family": "infrared chalcogenide glasses", "design": {"base": "Ge", "second": "Te", "second_percent": 28, "third": "Se", "third_percent": 20, "fourth": "Si", "fourth_percent": 12}, "nominal_atomic_percent": {"Ge": 40.0, "Se": 20.0, "Si": 12.0, "Te": 28.0}, "method": "One cell of this glass, which learned potentials quenched from the melt and DFT then relaxed. One cell's values scatter about the glass's. The melts were cooled under a load, which was chosen to bring six trial glasses near their measured densities. So fast a quench leaves more disorder than a real glass has, and the composition may really crystallise or unmix. VASP then calculated the cells in r²SCAN+rVV10 at one k-point, without spin. A cell counts as relaxed if no force is over 0.15 eV/Å. A learned potential proposes how the ions follow a strain or a field, and directions in which it slides are pinned. That can leave one cell's modulus a fifth too high. The moduli are Voigt's averages, an upper bound. Neighbours are counted within 0.4 Å of the sum of their covalent radii but not across four-membered rings, and their means are over the atoms. The mean bond length averages each kind of bond's median. The formation energy is from the elements' crystals and molecules, whose runs had their own cutoff and k-meshes, with no correction. The electrons' responses are plain r²SCAN's. The spectrum is of independent electrons on a finer mesh, with the empty bands raised by HSE06's shift. Tauc's line is fitted where α is 100,000 to 400,000 per cm. The index is at 1550 nm, from that spectrum alone. The index leaves out the defects' absorption, below the Tauc gap or under 0.25 eV in r²SCAN. A nearly gapless cell's index can be a fifth from the others'.", "check_against_measurements": {"summary": "Against measurements on chalcogenide films and glasses, this method's mean error, and its root-mean-square error in a change, were: density 3% low and 4% (32 cases, and 1 with no value); Young's modulus 14% low and 20% (32 cases); index 7% high and 11% (18 cases); dielectric constant κ 4% high and 24% (8 cases, and 2 with no value); Tauc gap 22% low and 29% (27 cases). Over amorphous materials of all sorts, they were 1% high and 2% for 50 bond lengths, and 1% high and 13% for 53 coordination numbers. Between like materials the Tauc gap did no better than predicting no change. There were too few cases to judge dielectric constant κ. No formation energy or thermal conductivity was compared.", "properties": {"density": {"bar": "met", "least_change_taken_as_resolved": "10%"}, "Young's modulus": {"bar": "missed, with an error in a change of 20%, against a bar of 13% and 44% for predicting no change", "least_change_taken_as_resolved": "22%"}, "refractive index": {"bar": "missed, with an error in a change of 11%, against a bar of 3.5% and 22% for predicting no change", "least_change_taken_as_resolved": "13%"}, "mean bond length": {"bar": "missed, with an error in a change of 2.7% among films, against a bar of 2% and 22% for predicting no change", "least_change_taken_as_resolved": "4%"}, "mean coordination number": {"bar": "missed, with an error in a change of 13% (15% among films), against a bar of 10% and 69% for predicting no change", "least_change_taken_as_resolved": "17%"}}, "failed": {"Tauc gap, between like materials": "an error in a change of 29%, against a bar of 9% and 24% for predicting no change"}}, "atoms_in_the_cell": {"Ge": 40, "Se": 20, "Si": 12, "Te": 28}, "density_g_per_cm3": 4.822, "youngs_modulus_gpa": 29.831, "mean_coordination": 3.04, "mean_bond_length_angstrom": 2.553, "formation_energy_ev_per_atom": -0.019, "static_dielectric_constant": 20.688, "refractive_index": 3.943, "tauc_gap_ev": 0.819, "bulk_modulus_gpa": 22.343, "shear_modulus_gpa": 11.676, "electronic_dielectric_constant": 13.314, "hse06_gap_between_levels_at_gamma_ev": 0.82, "failures": [], "structure_from_the_learned_potential": {"cubic_cell_side_angstrom": 14.312, "positions_angstrom": {"Ge": [[5.331, 11.078, 10.262], [13.062, 0.235, 1.211], [9.347, 12.01, 11.095], [3.029, 3.245, 5.002], [2.426, 7.827, 1.466], [11.673, 0.503, 10.104], [4.299, 12.456, 12.188], [2.38, 5.032, 9.325], [7.274, 11.056, 12.036], [14.221, 7.898, 3.964], [9.841, 8.009, 12.45], [11.799, 8.998, 11.288], [8.067, 9.368, 13.716], [0.071, 10.262, 7.873], [2.334, 1.49, 13.412], [5.246, 3.543, 1.601], [8.736, 2.13, 10.6], [4.26, 13.98, 4.399], [11.999, 12.485, 2.559], [9.591, 3.166, 8.54], [5.221, 9.182, 3.462], [10.7, 9.494, 7.662], [6.737, 3.593, 10.955], [4.56, 2.42, 11.07], [6.957, 5.682, 12.321], [12.493, 4.896, 10.825], [11.952, 7.922, 4.975], [13.93, 13.661, 10.816], [6.939, 8.3, 9.581], [13.045, 3.918, 7.584], [13.008, 9.65, 0.845], [0.263, 11.479, 11.927], [8.384, 10.597, 5.452], [8.128, 5.739, 0.32], [4.77, 11.553, 4.357], [12.522, 10.607, 12.968], [9.226, 14.062, 9.788], [11.003, 10.721, 9.745], [13.755, 7.418, 10.743], [10.378, 5.629, 5.243]], "Se": [[7.698, 3.609, 7.104], [10.929, 8.87, 1.859], [9.682, 5.401, 2.853], [5.977, 6.406, 1.376], [6.198, 4.023, 3.864], [4.061, 3.075, 8.695], [12.301, 4.004, 4.887], [12.728, 12.085, 8.792], [8.616, 6.643, 10.756], [5.922, 13.479, 9.545], [5.6, 11.215, 6.632], [0.645, 7.029, 12.866], [5.543, 0.717, 6.108], [9.107, 1.904, 4.225], [1.194, 14.103, 2.321], [1.144, 1.812, 5.716], [3.405, 6.671, 3.481], [2.343, 3.459, 2.456], [11.005, 5.152, 8.702], [4.601, 9.682, 1.082]], "Si": [[2.53, 10.731, 4.916], [9.1, 10.205, 1.496], [6.155, 4.275, 8.71], [1.853, 0.028, 4.594], [11.339, 2.184, 3.801], [3.418, 0.29, 11.584], [1.925, 7.189, 5.106], [6.386, 13.251, 7.326], [5.955, 8.193, 14.254], [8.26, 3.641, 3.008], [13.263, 7.383, 0.02], [2.639, 1.424, 1.518]], "Te": [[4.977, 0.575, 2.026], [1.182, 9.615, 10.264], [2.163, 11.79, 13.663], [11.243, 10.507, 5.273], [1.949, 14.154, 9.577], [3.183, 3.887, 12.754], [1.129, 9.997, 2.84], [14.121, 6.112, 2.064], [1.557, 5.155, 6.525], [12.084, 2.618, 1.453], [12.251, 14.266, 4.569], [11.561, 1.613, 7.634], [7.948, 3.009, 0.562], [9.288, 12.611, 2.233], [11.003, 2.489, 11.855], [6.434, 12.929, 13.665], [0.262, 3.33, 9.933], [4.941, 7.48, 12.036], [0.917, 12.416, 5.889], [8.502, 8.275, 7.1], [2.741, 8.939, 6.705], [5.343, 6.595, 8.194], [12.83, 7.892, 7.613], [7.906, 8.885, 3.348], [14.084, 1.14, 13.1], [11.07, 12.791, 12.907], [8.929, 13.341, 7.24], [11.172, 6.034, 13.608]]}}, "structure_relaxed_by_dft": {"cubic_cell_side_angstrom": 14.245, "positions_angstrom": {"Ge": [[5.348, 10.976, 10.236], [13.051, 0.218, 1.191], [9.318, 11.853, 10.916], [2.993, 3.259, 4.985], [2.47, 7.788, 1.482], [11.466, 0.419, 10.135], [4.388, 12.426, 12.136], [2.205, 5.074, 9.344], [7.299, 10.893, 11.911], [14.127, 7.865, 3.924], [9.82, 7.945, 12.311], [11.834, 8.8, 11.093], [8.026, 9.235, 13.595], [14.19, 10.109, 7.731], [2.304, 1.406, 13.355], [5.23, 3.519, 1.57], [8.514, 2.055, 10.943], [4.339, 13.899, 4.387], [12.094, 12.421, 2.573], [9.369, 3.16, 8.838], [5.371, 9.117, 3.546], [10.386, 9.321, 7.503], [6.678, 3.792, 11.032], [4.557, 2.529, 11.077], [6.703, 5.87, 12.348], [12.363, 4.796, 10.972], [11.792, 7.889, 4.812], [13.918, 13.607, 10.551], [7.018, 8.433, 9.42], [12.793, 4.045, 7.731], [13.162, 9.561, 0.672], [0.313, 11.448, 11.708], [8.632, 11.311, 4.592], [8.013, 5.939, 0.337], [4.861, 11.465, 4.45], [12.543, 10.476, 12.744], [8.844, 13.937, 9.687], [10.901, 10.499, 9.59], [13.861, 7.194, 10.535], [10.352, 5.585, 5.306]], "Se": [[7.636, 3.705, 7.227], [11.04, 8.846, 1.76], [9.577, 5.475, 2.961], [5.822, 6.489, 1.435], [6.123, 3.982, 3.857], [4.015, 3.167, 8.697], [12.31, 3.952, 4.913], [12.578, 11.945, 8.644], [8.419, 6.637, 10.742], [6.126, 13.484, 9.528], [5.402, 11.209, 6.803], [0.664, 6.689, 12.709], [5.63, 0.742, 6.067], [9.068, 1.915, 4.199], [1.265, 13.919, 2.354], [1.145, 1.788, 5.693], [3.376, 6.626, 3.552], [2.336, 3.396, 2.36], [10.769, 5.173, 9.006], [4.632, 9.821, 1.257]], "Si": [[2.585, 10.664, 4.893], [9.172, 10.068, 1.334], [6.074, 4.39, 8.776], [1.927, 0.007, 4.612], [11.311, 2.186, 3.819], [3.525, 0.34, 11.548], [1.865, 7.148, 5.145], [6.434, 13.169, 7.253], [5.817, 8.285, 0.021], [8.211, 3.677, 3.025], [13.252, 7.27, 14.146], [2.651, 1.331, 1.505]], "Te": [[5.022, 0.536, 1.958], [1.21, 9.549, 10.104], [2.223, 11.637, 13.509], [11.254, 10.536, 5.286], [2.187, 14.002, 9.505], [3.013, 3.865, 12.712], [1.149, 9.95, 2.821], [14.168, 6.071, 1.991], [1.449, 5.114, 6.545], [12.077, 2.577, 1.452], [12.173, 14.179, 4.613], [11.352, 1.702, 7.742], [7.958, 3.174, 0.543], [9.363, 12.534, 2.12], [10.975, 2.471, 11.889], [6.567, 12.788, 13.596], [0.251, 3.218, 9.806], [4.733, 7.744, 12.059], [0.99, 12.333, 5.933], [8.262, 8.003, 7.029], [2.745, 8.899, 6.711], [5.214, 6.705, 8.314], [12.591, 7.766, 7.452], [8.065, 8.916, 3.333], [14.004, 0.979, 12.983], [10.893, 12.515, 12.92], [8.948, 13.124, 7.09], [11.045, 5.971, 13.568]]}}, "run_times": ["melt and quench on a learned NEP in LAMMPS, and an anneal on PET-MAD-S 1.6, 6 runs (100 atoms): 724 to 1,324 s each on 4 vCPUs (AMD EPYC, Intel Xeon).", "r²SCAN+rVV10 relaxation in VASP, 6 runs (100 atoms): 340 to 1,157 s each on 16 vCPUs (AMD EPYC, Intel Xeon).", "r²SCAN response to a field in VASP, 4 runs (100 atoms): 1,147 to 2,859 s each on 16 vCPUs (AMD EPYC, Intel Xeon).", "r²SCAN+rVV10 force constants in VASP, 4 runs (100 atoms): 585 to 946 s each on 16 vCPUs (AMD EPYC).", "r²SCAN+rVV10 elastic constants in VASP, 6 runs (100 atoms): 850 to 1,157 s each on 16 vCPUs (AMD EPYC).", "HSE06 levels in VASP, 4 runs (100 atoms): 176 to 202 s each on 16 vCPUs (AMD EPYC).", "r²SCAN optical spectrum in VASP, 4 runs (100 atoms): 540 to 704 s each on 16 vCPUs (AMD EPYC)."]}